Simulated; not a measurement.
{"formula": "Cu3N", "space_group": "Pm-3m", "property": "relaxed structure and ground state", "method": {"name": "vdW-DF-cx", "program": "VASP 6.6.1", "in_general": "The crystal is relaxed with density functional theory in VASP, a plane-wave PAW code, using vdW-DF-cx, a nonlocal van der Waals functional, with spin. DFT starts from a learned potential's guess (PET-MAD or PET-OMat) where that lies near the starting structure, and from the starting structure too where the guess goes far. A few collinear magnetic orders are tried wherever a moment survives, and the relaxation keeps the starting symmetry unless such an order lowers it. All this is at 0 K, for perfectly ordered crystals, without zero-point energy, spin–orbit coupling or a Hubbard U. VASP gives the energies, forces and stresses, and our own optimiser moves the atoms and the cell, with the stress corrected for the finite cutoff."}, "structure": {"cell": {"a": 3.785}, "sites": [["Cu", "3c", 0, 0.5, 0.5], ["N", "1b", 0.5, 0.5, 0.5]], "relaxed_in": "vdW-DF-cx", "starting_structure": "a measured one from the Crystallography Open Database", "before_relaxation": {"space_group": "Pm-3m", "cell": {"a": 3.814}, "sites": [["Cu", "3c", 0, 0.5, 0.5], ["N", "1b", 0.5, 0.5, 0.5]]}}, "values": {"volume_Å3_per_atom": 13.56, "density_g_per_cm3": 6.27, "formation_energy_eV_per_atom": 0.282, "band_gap_eV": 0.13, "least_direct_gap_eV": 0.66, "magnetic_order": "none"}, "measured": ["Measured at an unlisted temperature: a = 3.814 Å (Zachwieja and Jacobs, Journal of the Less-Common Metals 161, 175, 1990; COD 1536894). The relaxed volume is 2.3% smaller."], "notes_on_the_results": {"notes": ["Relaxed Cu₃N: space group Pm-3m, 4 atoms in the primitive cell, 13.56 Å³ per atom, 6.27 g/cm³", "Neighbours: Cu has 2 N at 1.89 Å (180° apart) and 8 Cu at 2.68 Å. N has 6 Cu at 1.89 Å [NCu₆ octahedron].", "Formation energy: 0.282 eV per atom, from fcc Cu (space group Fm-3m) and N₂ molecules.", "Magnetism: no moments survive from a start with parallel spins.", "Band gap (vdW-DF-cx): 0.13 eV, indirect, from R to M. The least direct gap is 0.66 eV, at a point near k = (0.5, 0.5, 0.29). Here k is in the reciprocal axes of the conventional cell."]}, "run_times": {"this_calculation": ["VASP, vdW-DF-cx single point, 2 runs (4 atoms): 12 s (5×5×5 k-mesh, spin-polarised, light settings) and 16 s (500 k-points) on 16 vCPUs (AMD EPYC).", "The learned potential PET-OMat, finite-difference Hessian to precondition DFT's relaxation (4 atoms): 8 s on 4 vCPUs (Intel Xeon).", "VASP, vdW-DF-cx relaxation (4 atoms, 5×5×5 k-mesh, 3 steps): 24 s on 16 vCPUs (AMD EPYC).", "VASP, vdW-DF-cx single point with band energies (4 atoms, 500 k-points, bands at 99 k-points): 27 s on 16 vCPUs (AMD EPYC).", "Together these used 22 vCPU-minutes."]}}